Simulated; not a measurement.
{"formula": "BaCo2As2", "space_group": "I4/mmm", "property": "magnetic moments under pressure", "method": {"name": "r²SCAN, from cells of slightly less and more volume with the shape and atoms relaxed, at 0 K", "program": "dft", "known_error": "In our tests of r²SCAN on three strongly magnetic metals, the net moment's fall with pressure was within 12% of the measured one in two of them, but three times too small in YFe₂, and in 29 crystals whose d ln m/d ln V was 1 or more, another meta-GGA found no magnetic order in half, and typically differed by a factor of two in the rest."}, "notes": ["The remaining notes are on the crystal's structure and ground state.", "r²SCAN can give a metal moments that are too large, or that the real one lacks, and can choose the wrong order."], "caution": "The crystal's structure or ground state is in some doubt; see the notes after the results.", "structure": {"cell": {"a": 3.955, "c": 12.639}, "sites": [["Ba", "2a", 0, 0, 0], ["Co", "4d", 0, 0.5, 0.25], ["As", "4e", 0, 0, 0.3467]], "relaxed_in": "r²SCAN", "starting_structure": "a calculated one from the Materials Project"}, "values": {"log_moment_slope_with_log_volume": 2.56, "hydrostatic_bulk_modulus_GPa": 70.4}, "ground_state": {"method": "r²SCAN", "program": "dft", "energy_above_hull_meV_per_atom": 0, "magnetic_order": "antiferromagnetic"}, "notes_on_the_results": {"notes": ["With 2% less and more volume (steps of 0.02 in ln V), and the shape and atoms relaxed, in the same magnetic order, the pressure changes by +1.48 and −1.34 GPa, which is a bulk modulus of 70.4 GPa. Each 1% of volume changes a by 0.32% and c by 0.35%.", "The integral of the spin density's size, which is 0.53 μB per atom, changes by −5.19% when squeezed and by +5.06% when stretched, so d ln m/d ln V is 2.56.", "The remaining notes are on the crystal's structure and ground state.", "In its magnetic order, a distortion strains the crystal by up to 1.5%, which is averaged out in the structure that is given."]}, "run_times": {"this_property": ["r²SCAN relaxation in a fixed cell, 6 runs (10 atoms, 480 k-points, spin-polarised): from 12 s (1 step) to 33 s (3 steps) on 16 vCPUs (AMD EPYC), summing to 2.2 min."]}}